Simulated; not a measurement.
{"formula": "Cs3SrPu2Cl9", "space_group": "P-3m1", "property": "relaxed structure and formation energy", "method": {"name": "r²SCAN+U (U = 1 eV on Pu)", "program": "dft", "known_error": "On 18 oxides and halides of Np and Pu in our tests, each left out of the fit of its elements' energies, it missed measured formation enthalpies by 0.04 eV per atom on average, but, partly against estimated enthalpies, it put some halides 0.05 to 0.27 too low."}, "notes": ["A learned potential took the relaxation's first steps, and DFT finished it. No distortion of lower symmetry was looked for, except any that an order of spins or orbitals brings, so the crystal may be unstable against one.", "The values with spin–orbit coupling rest on a further run, with no atom moved and the spins started along c. All the others leave it out.", "The hull is built from a list of measured and predicted phases of these elements, in the same method. Most of those were relaxed by a learned potential and then loosely by DFT, which in a few left the potential's cell as it was.", "The energies of the metals with a U, and of O₂, F₂ and Cl₂, each have a shift that is fitted to measured formation enthalpies.", "The density takes Pu's mass number as 244.", "A label such as Cs1 counts that element's sites, in the structure's order.", "The formation energy is relative to bcc Cs, fcc Sr (ferromagnetic in r²SCAN, unlike the real metal; the moments lower that metal by about 8 meV per Sr atom), Pu's fitted energy and Cl₂'s fitted energy.", "Our list of phases has no other structure of this formula, so none was compared.", "In our tests, r²SCAN+U put plutonium's dihalides, Pu₂Cl₅ and Pu₂Br₅ 40 to 110 meV per atom below mixtures of the metal and the trihalide. That is doubtful, since a study of the phase diagram of Pu and PuCl₃ found no lower chloride (Los Alamos report LADC-5728).", "The moments on plutonium are the spins alone, without the orbital moment, which opposes the spin and is usually as large or larger. The real moments on plutonium, and their order, may be quite different, or they may vanish. With five 5f electrons plutonium's real moment is about 1 μB at most, and with six it is zero, so a larger spin here doesn't mean a larger real moment.", "Plutonium has no stable isotope, so this crystal is radioactive.", "Its two gaps alone don't show whether spin–orbit coupling has inverted the bands.", "The formation energy isn't corrected for spin–orbit coupling.", "In our tests on NpO₂ and PuO₂, the gap in r²SCAN+U was 0.9 to 1.4 eV too narrow (against the measured gaps in McCleskey et al., J. Appl. Phys. 113, 013515, 2013).", "With spin–orbit coupling a gap in r²SCAN+U is usually too narrow, unless the bands are inverted, so it needn't be nearer the real one than the gap without.", "r²SCAN+U can choose the wrong magnetic order, or give one to a crystal that really has none."], "caution": "Some of these results are doubtful; see the notes after them.", "structure": {"cell": {"a": 8.025, "c": 9.771}, "sites": [["Cs", "1a", 0, 0, 0], ["Cs", "2d", "1/3", "2/3", 0.3283], ["Sr", "1b", 0, 0, 0.5], ["Pu", "2d", "1/3", "2/3", 0.8336], ["Cl", "3e", 0.5, 0, 0], ["Cl", "6i", 0.1658, 0.8342, 0.6689]], "relaxed_in": "r²SCAN+U (U = 1 eV on Pu)", "before_relaxation": {"source": "a calculated one from the Alexandria database", "space_group": "P-3m1", "cell": {"a": 8.007, "c": 9.807}, "sites": [["Cs", "1a", 0, 0, 0], ["Cs", "2d", "1/3", "2/3", 0.3324], ["Sr", "1b", 0, 0, 0.5], ["Pu", "2d", "1/3", "2/3", 0.8387], ["Cl", "3e", 0.5, 0, 0], ["Cl", "6i", 0.168, 0.832, 0.6696]]}}, "values": {"formation_energy_eV_per_atom": -2.385, "energy_above_hull_meV_per_atom": 14, "band_gap_eV": 0.45, "gap_is_direct": true, "least_direct_gap_eV": 0.45, "density_g_per_cm3": 3.94, "volume_Å3_per_atom": 36.33, "magnetic_order": "ferromagnetic", "kind_of_order_is_decided_in_this_method": false, "net_moment_μB_per_formula_unit": 12.0, "band_gap_with_spin_orbit_eV": 0.08, "dimensions_of_bonding": 3, "is_polar": false, "nearest_neighbours_Å": {"Pu–Cl": 2.83, "Sr–Cl": 2.83, "Cs–Cl": 3.96}, "neighbours": {"Cs1": "12 Cl (6 at 3.97 and 6 at 4.01 Å) [CsCl₁₂ cuboctahedron]", "Cs2": "12 Cl (3 at 3.96, 6 at 4.01 and 3 at 4.06 Å) [CsCl₁₂ cuboctahedron]", "Sr": "6 Cl at 2.83 Å [SrCl₆ octahedron]", "Pu": "6 Cl at 2.83 Å [PuCl₆ octahedron]", "Cl1": "2 Pu at 2.83 Å (180° apart) and 4 Cs (2 at 3.96 and 2 at 4.01 Å)", "Cl2": "1 Pu at 2.83 Å, 1 Sr at 2.83 Å and 4 Cs (1 at 3.97, 2 at 4.01 and 1 at 4.06 Å)"}, "lowest_mixture_of_other_formulas": [{"formula": "Cs3PuCl6", "space_group": "C2/c", "share_of_atoms": 0.389, "formation_energy_eV_per_atom": -2.399, "structure_is_by_analogy": true}, {"formula": "Cs3Pu4Cl12", "space_group": "Im-3", "share_of_atoms": 0.317, "formation_energy_eV_per_atom": -2.348, "structure_is_from": "Alexandria"}, {"formula": "CsSr2Cl5", "space_group": "P2_1/c", "share_of_atoms": 0.267, "formation_energy_eV_per_atom": -2.711, "structure_is_by_analogy": true}, {"formula": "Pu", "share_of_atoms": 0.028}], "energy_above_that_mixture_meV_per_atom": 14}, "notes_on_the_results": {"notes": ["Through its 6 Cl, Sr shares corners with 6 Pu. Through its 6 Cl, Pu shares corners with 3 Sr and 3 Pu (Pu–Cl–Pu 180°). That count leaves out Cs.", "The lowest calculated mixture of competing phases rests on the fitted energy of Pu, with which that metal's compounds can be off by 1 eV for each of its atoms. Alloys and other metal-rich compounds of Pu are left out in r²SCAN+U, and one of them might lower the mixture.", "The magnetic order is undecided, since the lowest states are too close to rank with confidence.", "The gap depends on the order: in r²SCAN+U and on the same k-points, another state, with opposed spins and no net moment, has a gap that is 0.09 eV wider.", "Occupations of the f shells' natural orbitals, out of 1 for each spin, with U = 1 eV on Pu: Pu, majority 0.99 × 4, 0.98 × 2, 0.03 and minority 0.02 × 3, 0.01 × 3, 0.00. These 5f orbitals are found without spin–orbit coupling, which would mix them, so the real states are combinations of them.", "The electrons with a U may settle in several states, and this is the lowest that a search found in this cell.", "The band gap is direct, at Γ. Both edges of the gap belong to the majority spin."]}, "run_times": {"relaxation_and_ground_state": ["The learned potential PET-OMat, first guess at the structure, which DFT may not use (15 atoms): 6 s on 4 vCPUs (AMD EPYC).", "r²SCAN+U single point, 9 runs (15 atoms, spin-polarised): from 48 s (36 k-points, light settings) to 98 s (18 k-points) on 4 vCPUs (Intel Xeon), summing to 11 min.", "r²SCAN+U single point, 7 runs (spin-polarised): from 30 s (30 atoms, 18 k-points, light settings) to 84 s (15 atoms, 144 k-points) on 16 vCPUs (Intel Xeon), summing to 5.3 min.", "r²SCAN+U search for the lowest filling of the orbitals, 2 runs (15 atoms, 9 k-points, spin-polarised, light settings): 43 to 46 s each on 4 vCPUs (Intel Xeon).", "r²SCAN+U relaxation, 3 runs (spin-polarised): from 68 s (15 atoms, 100 k-points, 2 steps) to 2.6 min (15 atoms, 36 k-points, 8 steps) on 16 vCPUs (Intel Xeon), summing to 5.5 min.", "r²SCAN+U single point with band energies, 3 runs (15 atoms, spin-polarised): from 26 s (3×3×3 k-mesh, bands at 12 k-points) to 2.0 min (100 k-points, bands at 38 k-points) on 16 vCPUs (Intel Xeon), summing to 3.0 min.", "r²SCAN+U+SOC single point with band energies, 2 runs (15 atoms, 3×3×3 k-mesh): 3.7 min (bands at 12 k-points) and 8.5 min (with a search for the band edges over many further k-points) on 16 vCPUs (Intel Xeon).", "Together these used 7.8 vCPU-hours."]}}